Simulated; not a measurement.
{"formula": "NaBa4Sb3O12", "space_group": "Im-3m", "property": "point defect", "of": {"defect": "W on Sb's site"}, "method": {"name": "r²SCAN supercell at one k-point, searched from several starting structures in PBEsol, relaxed in VASP, given its energies by single points in our DFT code, corrected for its size, and set against HSE06's band edges", "program": "VASP 6.6.1 for the supercells' structures, with our DFT code for their energies, our DFT code for the band edges and the permittivity, and pydefect 0.10.1 for the correction", "known_error": "Twenty donors' levels were 0.15 eV from measured ones on average, but the seven deeper than 0.1 eV were 0.4 off and the worst 1.4; formation energies were 0.5 eV off for Schottky and Frenkel pairs, nearly all in halides, and a like calculation of neutral oxygen vacancies was 0.8 eV off. All those tests but the oxygen vacancies' had VASP's energies for the supercells, and not our DFT code's. The cells weren't relaxed again in our DFT code, which would usually change the energies only slightly. A capture's relaxation and emission peak are more sensitive to that."}, "notes": ["Charges from +1 to −1 were calculated, in a supercell of 80 atoms whose images lie 11.7 Å apart. There, at one mean-value k-point, away from Γ, VASP relaxed ten defect structures with PBEsol, and then, with r²SCAN, the best at each charge that the defect held. A relaxation stops, often at its first step in the second functional, once it is predicted to gain under 4 meV more in the first or 8 meV in the second, and that gain is counted. One that runs out of steps may have up to 50 meV left. The size correction (after Kumagai and Oba) uses a static permittivity of 23.", "Spin–orbit coupling is left out, though it is strong in the 5d shell of W, so any level or spin that involves that shell is less sure.", "The remaining notes are on the crystal's structure and ground state.", "The gap in r²SCAN is typically 20 to 30% too narrow, by our tests."], "caution": "Some of these results are doubtful; see the notes after them.", "structure": {"cell": {"a": 8.3}, "sites": [["Na", "2a", 0, 0, 0], ["Ba", "8c", 0.25, 0.25, 0.25], ["Sb", "6b", 0, 0.5, 0.5], ["O", "12d", 0.25, 0, 0.5], ["O", "12e", 0.2724, 0, 0]], "relaxed_in": "r²SCAN", "starting_structure": "a measured one from the Crystallography Open Database"}, "values": {"host_band_gap_eV": 3.58, "stable_charges": [1, 0], "further_charges_may_be_stable": true, "transition_levels": [{"charges": "+1/0", "above_valence_band_eV": 3.08, "below_conduction_band_eV": 0.5, "kind": "electron localised at the defect"}], "formation_energy_with_fermi_level_at_valence_band_top_eV": {"+1": -2.54, "0": 0.54}, "formation_energy_with_fermi_level_in_mid_gap_eV": -0.75, "growth_for_these_energies": {"favours_the_defect": "most", "chemical_potentials_from_elements_at_0_K_eV": {"W": -3.33, "Sb": -0.1}, "in_equilibrium_with": ["solid Ba₂Sb₂O₅ from the Materials Project", "solid BaWO₄ from the Materials Project", "solid Na₂Ba₄W₂O₁₁ from the Materials Project"]}, "unpaired_electrons": {"+1": 0, "0": 1}, "capture_of_a_carrier": {"charge_before": 0, "captures": "hole", "zero_phonon_line_eV": 3.08, "relaxation_energy_eV": 1.03, "mean_phonon_energy_meV": 75, "huang_rhys_factor": 13.6, "classical_barrier_to_nonradiative_capture_eV": 1.03, "emission_peak_if_radiative_eV": 2.05, "emission_width_at_300_K_eV": 0.69}}, "ground_state": {"method": "r²SCAN", "program": "our DFT code", "energy_above_hull_meV_per_atom": 0, "magnetic_order": "none"}, "notes_on_the_results": {"notes": ["Aligned by the mean electrostatic potential, HSE06's valence-band top lies 0.83 eV below r²SCAN's, and its conduction-band bottom 0.29 eV above r²SCAN's, whose gap is 2.46 eV with the supercell's settings. These values leave out spin–orbit coupling, which hardly changes the ground state's gap. Unless it is said below, a deep level stays put while those edges move, so its depth changes by that edge's shift.", "The formation energies and levels are from single points in our DFT code with r²SCAN, at the same k-point, on the structures that VASP relaxed: the perfect cell's and the defect's at a charge of +1, and also as the trapped electron distorts it. The elements' energies are our DFT code's too, as the chemical potentials are. The structures, the spins, the orbitals that decide which states count and the relaxation that follows a capture are VASP's. So are r²SCAN's own gap and band edges above, and the energy by which the perfect crystal traps a carrier, which therefore compares only roughly with the energies here.", "At the level (+1/0) the electron is localised on a single W (one with 6 O neighbours). Its energy is taken from the orbital that it fills, in the distorted cell with that orbital empty, since r²SCAN would spread it out, and moves with the conduction-band bottom from r²SCAN to HSE06. It isn't known whether the defect can turn negative, since no starting structure put a second electron into the first one's distortion.", "At a charge of +1, it has 6 O at 1.86 to 2.00 Å, where Sb had 6 O at 1.89 to 2.08 Å. At a charge of 0 the defect has the localised electron. 73% of its orbital is on one W. The W's 6 bonds to O, of 1.86 to 2.00 Å, change by between −0.01 and +0.09 Å.", "At a charge of 0 the defect can capture a hole from the valence-band top, which frees 3.08 eV. The atoms then move, by 1.4 amu^½ Å in mass-weighted distance, and give 1.03 eV to phonons, so the emission peaks at 2.05 eV. Of that relaxation, 0.42 eV is the correction for the cell's size, mostly for the ions' polarisation beyond it. The motion and its forces are only those within the cell. By the forces that set off that motion, the phonons' mean energy is 75 meV, and so the Huang–Rhys factor is 14. That makes the band 0.66 eV wide at half its height in the cold, and 0.69 eV at 300 K. The two states' parabolas cross 1.0 eV up, which is the classical barrier to capture without light. Any error in HSE06's gap passes into these energies. Stiff modes rule the phonons' mean energy, so the Huang–Rhys factor is a lower bound. This isn't the light of a transition within W's own d or f shells, which wasn't calculated. The hole is taken from its band's edge, though by this method it first traps itself in this crystal, by 0.47 eV, which would lower the zero-phonon line by as much. In our tests in GaN, this method's emission peaks were 0.15 to 0.9 eV too low.", "Where W has a partly filled d or f shell, its levels are less sure, since r²SCAN misplaces such a shell. At a charge of −1 the extra electrons spread widely from each of the search's usual starting structures that settled in PBEsol, whose conduction band lies too low. So four distorted starting structures were relaxed again at a k-point where that band lies 0.58 eV higher. None gave a settled structure with those electrons localised in the gap. A DX centre isn't ruled out.", "O₂ is taken as no richer than at 1000 K and 1 bar, and all else is at 0 K. With the Fermi level less than 2.54 eV above the valence-band top its energy is below zero, so it would form until it had pushed the Fermi level back.", "Only the nearest neighbours are listed, so longer bonds may be left out. HSE06 often makes so wide a gap too narrow, by a few tenths of an eV or, in the widest, by over 2 eV, so levels may lie further from one edge or both than is given, and one just inside the true gap may be missed. The edges' error also passes into the formation energies of charged states, and of those with a shallow or localised carrier."]}, "run_times": {"this_property": ["Our DFT code, r²SCAN single point (20 atoms, 32 k-points): 13 s on 4 vCPUs (Intel Xeon).", "Our DFT code, HSE06 single point (20 atoms, 32 k-points): 36 s on 16 vCPUs (Intel Xeon).", "Our DFT code, r²SCAN single point with band energies (20 atoms, 4×4×4 k-mesh, bands at 4 k-points): 13 s on 4 vCPUs (Intel Xeon).", "Our DFT code, r²SCAN DFPT Γ-point phonons, permittivity and Born charges with their ground state (20 atoms, 4×4×4 k-mesh, further k-points of its own for the field's response): 60 s on 16 vCPUs (Intel Xeon).", "pydefect, finite-size charge corrections, 14 runs: 2 to 3 s each on 4 vCPUs, summing to 30 s.", "Our DFT code, r²SCAN single point, 3 runs (80 atoms, 1 k-point): from 23 s to 27 s (charged cell) on 4 vCPUs (Intel Xeon), summing to 74 s.", "Our DFT code, r²SCAN single point with band energies (20 atoms, 4×4×4 k-mesh, bands at 14 k-points): 11 s on 4 vCPUs (Intel Xeon).", "Its runs, timed or not, include those on the perfect crystal, and any on an element, but not those behind its hull of competing phases."]}}